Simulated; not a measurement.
{"formula": "C8H8Br2O6", "space_group": "P2_1/c", "property": "spin–orbit splittings at the band edges", "method": {"name": "r²SCAN with spin–orbit coupling", "program": "dft", "known_error": "In our tests on 11 semiconductors with no atom heavier than tellurium, r²SCAN's split-off energies were typically 5% under the measured ones (in Carrier and Wei, arXiv:cond-mat/0403409), while its gaps are usually too narrow, and its spin splittings have had only one test against measurement (Sakano et al., arXiv:1205.3005)."}, "notes": ["The bands, and so the gap, were made self-consistent with spin–orbit coupling, with no atom moved.", "The crystal has an inversion, which with time reversal keeps every level twofold, so no band's spins are split.", "The remaining notes are on the crystal's structure and ground state.", "In a crystal of molecules, the gap in r²SCAN+rVV10 was typically 35 to 45% narrower than by G₀W₀ in our tests."], "caution": "The crystal's structure or ground state is in some doubt; see the notes after the results.", "values": {"r²SCAN_gap_without_the_coupling_eV": 2.92, "r²SCAN_gap_with_the_coupling_eV": 2.91, "valence_top_at": "Γ", "conduction_bottom_at": "Γ", "valence_spin_splitting_meV": 0, "valence_spin_splitting_coefficient_α_eV_Å": 0, "conduction_spin_splitting_meV": 0, "conduction_spin_splitting_coefficient_α_eV_Å": 0}, "structure": {"cell": {"a": 10.416, "b": 7.284, "c": 6.878, "beta": 94.88}, "sites": [["C", "4e", 0.0409, 0.1762, 0.4658], ["C", "4e", 0.0858, 0.6457, 0.9966], ["C", "4e", 0.129, 0.0321, 0.462], ["C", "4e", 0.2643, 0.0767, 0.4257], ["H", "4e", 0.0736, 0.1857, 0.9407], ["H", "4e", 0.3726, 0.2406, 0.2967], ["H", "4e", 0.4313, 0.6773, 0.1791], ["H", "4e", 0.4581, 0.664, 0.8309], ["O", "4e", 0.2769, 0.2282, 0.3267], ["O", "4e", 0.3561, 0.5198, 0.9847], ["O", "4e", 0.4964, 0.7698, 0.7722], ["Br", "4e", 0.1916, 0.6431, 0.4874]], "relaxed_in": "r²SCAN+rVV10", "starting_structure": "a measured one from the Crystallography Open Database"}, "ground_state": {"method": "r²SCAN+rVV10", "program": "dft", "energy_above_hull_meV_per_atom": 161, "magnetic_order": "none"}, "notes_on_the_results": {"notes": ["Without the coupling, neither edge is a threefold level that lies clear of the other bands, so no split-off energy is given.", "The remaining notes are on the crystal's structure and ground state.", "The crystal's relaxation moved far from the starting structure.", "Its volume ends 7% smaller than in the measured structure from which it began. The calculation leaves out thermal and zero-point expansion."]}, "run_times": {"this_property": ["r²SCAN single point, 2 runs (48 atoms): 5 s (24 k-points) and 12 s (90 k-points) on 16 vCPUs.", "r²SCAN single point with band energies, 2 runs (48 atoms, 24 k-points): 9 s (bands at 51 k-points) and 10 s (bands at 11 k-points) on 16 vCPUs.", "r²SCAN+SOC single point with band energies (48 atoms, 24 k-points, with a search for the band edges over many further k-points): 20 s on 16 vCPUs (Intel Xeon).", "Together these used 15 vCPU-minutes."]}}